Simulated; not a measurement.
{"formula": "Tl3AsSe4", "space_group": "Pnma", "property": "Bader charges", "method": {"name": "r²SCAN+rVV10, with Bader's analysis of the density", "program": "our DFT code", "known_error": "In our tests on over 100 crystals, our DFT code's and VASP's mean charges of an element differed by 0.01 e in the median, and by about 0.3 e at most, in perchlorates, where our DFT code's match a calculation with all the electrons."}, "notes": ["A Bader charge is not an oxidation state: in a salt it's usually smaller, and in an alloy it also counts how the atoms share the space.", "Our own script averages the atoms' charges, and gives any maximum of the density on a bond between two like atoms of a non-metal or metalloid to those atoms.", "The values leave out spin–orbit coupling.", "The remaining notes are on the crystal's structure and ground state.", "Without spin–orbit coupling, a narrow gap in r²SCAN+rVV10 of a compound of Sb, Te, Hg or Tl can be too wide as well as too narrow."], "values": {"mean_charges_e": {"Tl": 0.56, "As": 0.62, "Se": -0.57}, "mean_basin_volumes_Å3": {"Tl": 30.7, "As": 17.0, "Se": 32.0}}, "structure": {"cell": {"a": 9.147, "b": 11.038, "c": 9.403}, "sites": [["Tl", "4c", 0.1065, 0.25, 0.1146], ["Tl", "8d", 0.0645, 0.5491, 0.3081], ["As", "4c", 0.2154, 0.25, 0.5279], ["Se", "4c", 0.1879, 0.25, 0.7761], ["Se", "4c", 0.4812, 0.25, 0.0724], ["Se", "8d", 0.1534, 0.5773, 0.9654]], "relaxed_in": "r²SCAN+rVV10", "starting_structure": "a calculated one from the Materials Project"}, "ground_state": {"method": "r²SCAN+rVV10", "program": "our DFT code", "energy_above_hull_meV_per_atom": 0, "magnetic_order": "none"}, "run_times": {"this_property": ["Our DFT code, r²SCAN+rVV10 single point with Bader charges (32 atoms, 54 k-points): 46 s on 16 vCPUs (AMD EPYC)."]}}